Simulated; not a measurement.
{"subject": "InGaZnO₄ with Sn on 25% of the Ga sites (3.1×10²¹ cm⁻³)", "series": ["Dopants on 25% of the Ga sites of InGaZnO₄ (3.1×10²¹ cm⁻³)", "Sn on Ga in InGaZnO₄"], "host": {"name": "InGaZnO₄", "space_group": "R3m", "conventional_vectors_ang": {"a": [-1.655, 2.867, 0.0], "b": [3.311, 0.0, 0.0], "c": [0.0, 0.0, -25.765]}, "about": "Its lattice was relaxed beforehand in our DFT code, with r²SCAN. It's a crystal with its Ga and Zn in separate layers. Real IGZO has those mixed, and in transistors is mostly amorphous.", "conduction_edge_at": "Γ", "valence_edge_at": "0.33 of the way from Γ to Z"}, "cell": {"about": "One neutral dopant in a periodic cell with the undoped lattice, so the dopants form an ordered array, all of them substitutional, with no pairs, clusters or compensating defects. It doesn't show whether so much can be dissolved, or how much of it would be active in a real sample. In particular, one neutral dopant can't form a negative DX centre by taking another's electron.", "formula": "Zn4In4Ga3O16Sn", "nearest_dopants_apart_ang": 6.6, "vectors_ang": [[-3.311, 5.734, 0.0], [6.621, 0.0, 0.0], [0.0, -3.823, -8.588]]}, "structure": {"method": "r²SCAN in VASP 6.6.1 (our patched build), on a k-mesh of 4×4×4, shifted off Γ, with our own optimiser. PBEsol first relaxed 6 starts with no symmetry in a cell of 63 atoms: the dopant on its site, with its neighbours moved out or in, with a bond broken in either of two ways, and shaken. r²SCAN then relaxed the lowest few there, each with the symmetry that it nearly had, and the best once more with no symmetry and a bond stretched. The lowest, and up to three others that might be lower at this concentration, were then relaxed in this cell. A form with less symmetry is taken only if it's lower by about 0.03 eV. In r²SCAN, a dopant whose valence differs from the replaced atom's began with a moment, and unless one is given lost it, or was lower without it. A hybrid's own relaxation, which wasn't run, might trap a carrier that this leaves free.", "site": "Ga site, beside 5 O", "point_group": "3m", "keeps_the_site's_symmetry": true, "dopant's_move_ang": 0.03, "bonds_ang": ["O 1.998", "O 1.998", "O 1.998", "O 2.034", "O 2.055"], "the_replaced_atom's_bonds_ang": ["O 1.911", "O 1.911", "O 1.911", "O 1.954", "O 1.971"], "atoms_near_the_dopant_ang": ["Sn 0.000 0.000 0.000", "O -1.730 0.999 0.000", "O 1.730 0.999 0.000", "O 0.000 -1.998 0.000", "O 0.000 0.000 2.034", "O 0.000 0.000 -2.055", "Zn -1.698 0.981 -2.552", "Zn 1.698 0.981 -2.552", "Zn 0.000 -1.961 -2.552"]}, "lattice_strain": {"method": "r²SCAN in VASP 6.6.1 (our patched build): the doped cell's stress, less the undoped cell's and corrected for the plane waves' cutoff and the forces left on its atoms, over the host's stiffness. This is the strain that would free the cell, to first order, averaged over the dopant's orientations. It includes the free carriers' own effect. The bands below are at the undoped lattice, and the gap's further change is the undoped host's under this strain, in r²SCAN.", "known_error": "Against measured lattices, for 17 dopants in Si, Ge, diamond, GaAs, GaSb and two oxides, the median error in the strain over the dopants' density was 0.25 Å³, or 9%, with every sign right, which passed our check. In those oxides, Nb's in SrTiO₃ was 1% too large, and Sn's in In₂O₃ 37% too small. It has no layered host.", "mean_linear_strain_percent": 1.233, "by_axis_percent": {"across c": 1.454, "along c": 0.79}, "linear_strain_over_the_dopants'_density_ang3": 4.02, "gap's_further_change_eV": -0.131}, "bands": {"method": "Each method is a self-consistent run in VASP 6.6.1 (our patched build) on the structure above, with a Gaussian smearing of 0.08 eV and no spin–orbit coupling. Our own script unfolds its orbitals by projecting them on the host's Bloch states. A doped cell's band edge is where most of the weight of the host's edge state has gone, so the dopant's own states may lie in the gap beyond it. Where the dopant splits degenerate states, an edge or valley is the mean of those that fold onto one k-point of the cell. Changes are from the same cell with no dopant, and an edge's own shift is against the mean potential at the cores of the host's atoms beyond the dopant's neighbours. A share on an atom is that of the weight within all the atoms' spheres. Carriers count as free where over half of their orbital (or 35%, if that gives a whole number of them) lies on the host's few states nearest the edge, or nearly all on its nearest dozen, and the edge itself holds some. Two filled orbitals that share one such state evenly count as one. The plane waves reach 430 eV, with the PAW files Ga_d_GW, In_d_GW, O_GW, Sn_d and Zn_GW. The undoped host's Fermi surface for that many carriers comes from fine k-meshes of its primitive cell, in the same method, at 0 K, and gives the rigid bands' values. The unfolded band's shift and slope at 2 pairs of k-points then give the values with the dopant, and those with the same carriers in a uniform background in its place. Those points lie away from the array's Bragg planes, on HSE06's surface for the nearest of 0.5, 1, 2 or 3 carriers in the cell. An ordered array also slows an orbital just by mixing in the host's states that it folds nearby, as a random alloy wouldn't. So the slope is divided by that which the same mixture of up to 14 of the nearest would have in the rigid bands. The Fermi level and the edges keep the array's repulsion between those states, except among nearly level ones, whose mean is taken. The optical mass is ne²/ε₀ωp², with ωp unscreened, so a measured plasma edge lies lower by about √ε∞. It has no enhancement by phonons. None of these functionals has the carriers' dynamical screening, which narrows a real doped crystal's gap, and only the hybrid has part of their exchange. The absorption edge is the lowest vertical transition that the carriers don't block, whether or not it's allowed, with no excitons or band tails. The band that holds no carriers is taken to shift as its edge does. The array folds host states near the conduction edge onto each other, and the dopant's self-consistent potential mixes them. The scattering potential is the root-mean-square matrix element between those that first become nearly level, about 2.69 eV from the edge and 1.12 Å⁻¹ apart, times the cell's volume. Where a second band is nearly level at the same wavevector, the mean includes the element with it too, which may be zero by symmetry. In the Born approximation the rate of scattering between them goes as its square. It isn't a mobility, and says nothing of scattering between other states. It's left out where the dopant mixes them strongly with further levels.", "known_error": "The masses missed our check against measured plasma energies: for 10 pairs of host and dopant, HSE06's median error was 32%, and the meta-GGAs' 19 to 34%. In HSE06, Mo in In₂O₃ got no mass, and counts as a miss. P in Ge was within 1%, Sn in In₂O₃ about 10% too light, C in GaAs 45% too heavy, and Nb in SrTiO₃ 65% too light. Two labs' masses for Al in ZnO themselves differ by a factor of 1.8. The rise of the absorption edge, or of the Fermi level over the valence edge, missed our check: for 10 donors in oxides and GaN, HSE06's was always above the measured one, by a median of 0.24 eV, or 82%, and the meta-GGAs' by 0.23 to 0.29 eV. It had the right order in 39 of the 41 pairs of one lab's samples that differ by over 0.05 eV. The gap's narrowing by carriers missed our check: for Si in β-Ga₂O₃ and Zn in GaAs, HSE06 gave only about 12% of that inferred from measurements, and the meta-GGAs about 5%. In our tests on F in ZnO and Al in Si, a cutoff of 620 eV with finer grids moved the meta-GGAs' change of gap, Fermi level and mass by at most 1%. For Al in 54 atoms of Si, a finer k-mesh moved HSE06's by 3%, 1% and under 1%. The array's shape matters. For 147 dopants in two shapes of cell, scaled to one concentration, r²SCAN's change of gap differed by a median of 0.012 eV (28% of it), and for one in ten by over 0.04 eV, or more than its own size. Between two shapes of cell, for 120 donors and acceptors in r²SCAN, the dopant's effect on the Fermi level differed by a median of 0.006 eV (2% of its depth), and for one in ten by over 0.04 eV (9%). Its effect on the mass differed by under 4% of the mass for nine in ten. ", "HSE06, a screened hybrid": {"k_mesh": "3×3×3, through Γ", "spin": "It was run without spin.", "outcome": "Each dopant gives 1 free electron to the host's conduction band, or 3.1×10²¹ cm⁻³.", "undoped_gap_eV": 2.996, "gap_change_eV": -0.561, "conduction_edge": {"shift_eV": -0.656, "weight_kept_percent": 96, "on_the_dopant_percent": 11.0}, "valence_edge": {"shift_eV": -0.096, "weight_kept_percent": 95, "on_the_dopant_percent": 0.2}, "free_electrons": {"with_the_dopant": {"fermi_level_above_the_conduction_edge_eV": 1.962, "fermi_level_above_the_valence_edge_eV": 4.397, "absorption_edge's_rise_eV": 1.403, "optical_mass_in_electron_masses": 0.635, "unscreened_plasma_energy_eV": 2.58}, "undoped_in_a_uniform_background": {"gap_change_eV": -0.244, "fermi_level_above_the_conduction_edge_eV": 2.116, "absorption_edge's_rise_eV": 1.874, "optical_mass_in_electron_masses": 0.607, "unscreened_plasma_energy_eV": 2.64}, "undoped_with_rigid_bands": {"fermi_level_above_the_conduction_edge_eV": 2.006, "absorption_edge's_rise_eV": 2.008, "optical_mass_in_electron_masses": 0.634, "optical_mass_by_axis": {"across c": 0.532}, "unscreened_plasma_energy_eV": 2.58, "states_at_the_fermi_level_per_eV_cm3": 3.2e+21}}, "band_at_the_fermi_surface": {"slope_over_the_undoped_band's": 1.0, "at_each_pair_of_k_points": [1.0, 1.0], "with_only_the_seven_nearest_put_down_to_the_array": 0.99, "with_the_array's_own_slowing": 0.87, "weight_kept_percent": 82, "on_the_dopant_percent": 16.0, "mostly_in_its_shell": "s", "on_the_replaced_atom_when_undoped_percent": 4.3}, "scattering_potential_for_electrons_eV_ang3": 110.0, "notes": ["The dopant's effect on the Fermi level's depth is uncertain. Against the uniform background it's -0.15 eV by the sampled k-points, but -0.10 eV by the two cells' own k-meshes, of a depth of 1.96 eV."]}, "r²SCAN, a meta-GGA": {"k_mesh": "6×6×6, shifted off Γ", "spin": "It was run without spin.", "outcome": "Each dopant gives 1 free electron to the host's conduction band, or 3.1×10²¹ cm⁻³.", "undoped_gap_eV": 1.748, "gap_change_eV": -0.302, "conduction_edge": {"shift_eV": -0.382, "weight_kept_percent": 97, "on_the_dopant_percent": 9.4}, "valence_edge": {"shift_eV": -0.08, "weight_kept_percent": 96, "on_the_dopant_percent": 0.2}, "free_electrons": {"with_the_dopant": {"fermi_level_above_the_conduction_edge_eV": 1.861, "fermi_level_above_the_valence_edge_eV": 3.307, "absorption_edge's_rise_eV": 1.561, "optical_mass_in_electron_masses": 0.687, "unscreened_plasma_energy_eV": 2.48}, "undoped_in_a_uniform_background": {"gap_change_eV": -0.003, "fermi_level_above_the_conduction_edge_eV": 1.997, "absorption_edge's_rise_eV": 1.996, "optical_mass_in_electron_masses": 0.653, "unscreened_plasma_energy_eV": 2.55}, "undoped_with_rigid_bands": {"fermi_level_above_the_conduction_edge_eV": 1.979, "absorption_edge's_rise_eV": 1.981, "optical_mass_in_electron_masses": 0.655, "optical_mass_by_axis": {"across c": 0.56}, "unscreened_plasma_energy_eV": 2.54, "states_at_the_fermi_level_per_eV_cm3": 3.4e+21}}, "band_at_the_fermi_surface": {"slope_over_the_undoped_band's": 0.95, "at_each_pair_of_k_points": [0.95, 0.96], "with_only_the_seven_nearest_put_down_to_the_array": 0.95, "with_the_array's_own_slowing": 0.84, "weight_kept_percent": 82, "on_the_dopant_percent": 15.0, "mostly_in_its_shell": "s", "on_the_replaced_atom_when_undoped_percent": 4.3}, "scattering_potential_for_electrons_eV_ang3": 95.0, "notes": ["The dopant's effect on the Fermi level's depth is uncertain. Against the uniform background it's -0.14 eV by the sampled k-points, but -0.06 eV by the two cells' own k-meshes, of a depth of 1.86 eV."]}, "TASK, a meta-GGA made for band gaps": {"k_mesh": "6×6×6, shifted off Γ", "spin": "It was run without spin.", "outcome": "Each dopant gives 1 free electron to the host's conduction band, or 3.1×10²¹ cm⁻³.", "undoped_gap_eV": 2.669, "gap_change_eV": -0.461, "conduction_edge": {"shift_eV": -0.538, "weight_kept_percent": 95, "on_the_dopant_percent": 12.0}, "valence_edge": {"shift_eV": -0.077, "weight_kept_percent": 97, "on_the_dopant_percent": 0.2}, "free_electrons": {"with_the_dopant": {"fermi_level_above_the_conduction_edge_eV": 1.741, "fermi_level_above_the_valence_edge_eV": 3.949, "absorption_edge's_rise_eV": 1.282, "optical_mass_in_electron_masses": 0.689, "unscreened_plasma_energy_eV": 2.48}, "undoped_in_a_uniform_background": {"gap_change_eV": -0.074, "fermi_level_above_the_conduction_edge_eV": 1.933, "absorption_edge's_rise_eV": 1.862, "optical_mass_in_electron_masses": 0.646, "unscreened_plasma_energy_eV": 2.56}, "undoped_with_rigid_bands": {"fermi_level_above_the_conduction_edge_eV": 1.899, "absorption_edge's_rise_eV": 1.901, "optical_mass_in_electron_masses": 0.652, "optical_mass_by_axis": {"across c": 0.548}, "unscreened_plasma_energy_eV": 2.55, "states_at_the_fermi_level_per_eV_cm3": 3.3e+21}}, "band_at_the_fermi_surface": {"slope_over_the_undoped_band's": 0.95, "at_each_pair_of_k_points": [0.94, 0.95], "with_only_the_seven_nearest_put_down_to_the_array": 0.94, "with_the_array's_own_slowing": 0.78, "weight_kept_percent": 75, "on_the_dopant_percent": 18.0, "mostly_in_its_shell": "s", "on_the_replaced_atom_when_undoped_percent": 4.8}, "notes": ["The dopant's effect on the Fermi level's depth is uncertain. Against the uniform background it's -0.19 eV by the sampled k-points, but -0.13 eV by the two cells' own k-meshes, of a depth of 1.74 eV."]}, "LAK, a meta-GGA made for gaps and bonding": {"k_mesh": "6×6×6, shifted off Γ", "spin": "It was run without spin.", "outcome": "Each dopant gives 1 free electron to the host's conduction band, or 3.1×10²¹ cm⁻³.", "undoped_gap_eV": 1.981, "gap_change_eV": -0.266, "conduction_edge": {"shift_eV": -0.35, "weight_kept_percent": 97, "on_the_dopant_percent": 10.0}, "valence_edge": {"shift_eV": -0.085, "weight_kept_percent": 96, "on_the_dopant_percent": 0.2}, "free_electrons": {"with_the_dopant": {"fermi_level_above_the_conduction_edge_eV": 1.832, "fermi_level_above_the_valence_edge_eV": 3.548, "absorption_edge's_rise_eV": 1.569, "optical_mass_in_electron_masses": 0.672, "unscreened_plasma_energy_eV": 2.51}, "undoped_in_a_uniform_background": {"gap_change_eV": 0.034, "fermi_level_above_the_conduction_edge_eV": 1.961, "absorption_edge's_rise_eV": 1.998, "optical_mass_in_electron_masses": 0.641, "unscreened_plasma_energy_eV": 2.57}, "undoped_with_rigid_bands": {"fermi_level_above_the_conduction_edge_eV": 1.952, "absorption_edge's_rise_eV": 1.954, "optical_mass_in_electron_masses": 0.642, "optical_mass_by_axis": {"across c": 0.554}, "unscreened_plasma_energy_eV": 2.57, "states_at_the_fermi_level_per_eV_cm3": 3.4e+21}}, "band_at_the_fermi_surface": {"slope_over_the_undoped_band's": 0.96, "at_each_pair_of_k_points": [0.95, 0.96], "with_only_the_seven_nearest_put_down_to_the_array": 0.95, "with_the_array's_own_slowing": 0.85, "weight_kept_percent": 84, "on_the_dopant_percent": 16.0, "mostly_in_its_shell": "s", "on_the_replaced_atom_when_undoped_percent": 4.5}, "scattering_potential_for_electrons_eV_ang3": 94.0, "notes": ["The dopant's effect on the Fermi level's depth is uncertain. Against the uniform background it's -0.13 eV by the sampled k-points, but -0.05 eV by the two cells' own k-meshes, of a depth of 1.83 eV."]}}, "run_times": ["PBEsol relaxation of a doped cell in VASP, 6 runs (63 atoms): 180 to 558 s each on 8 vCPUs (AMD EPYC).", "r²SCAN relaxation of a doped cell in VASP, 3 runs (63 atoms): 1,730 to 5,613 s each on 32 vCPUs (AMD EPYC).", "r²SCAN relaxation of a doped cell in VASP (28 atoms): 867 s on 8 vCPUs (Intel Xeon).", "r²SCAN bands of the doped cell in VASP (28 atoms): 636 s on 16 vCPUs (AMD EPYC).", "r²SCAN stress of the doped cell in VASP (28 atoms): 1,344 s on 16 vCPUs (AMD EPYC).", "r²SCAN stress of the undoped cell in VASP (28 atoms): 1,023 s on 16 vCPUs (AMD EPYC).", "r²SCAN bands of the undoped cell in VASP (28 atoms): 681 s on 16 vCPUs (AMD EPYC).", "r²SCAN bands of the undoped cell with carriers in a uniform background in VASP (28 atoms): 618 s on 16 vCPUs (AMD EPYC).", "TASK bands of the doped cell in VASP (28 atoms): 972 s on 16 vCPUs (AMD EPYC).", "TASK bands of the undoped cell in VASP (28 atoms): 800 s on 16 vCPUs (Intel Xeon).", "TASK bands of the undoped cell with carriers in a uniform background in VASP (28 atoms): 610 s on 16 vCPUs (AMD EPYC).", "LAK bands of the doped cell in VASP (28 atoms): 737 s on 16 vCPUs (AMD EPYC).", "LAK bands of the undoped cell in VASP (28 atoms): 643 s on 16 vCPUs (AMD EPYC).", "LAK bands of the undoped cell with carriers in a uniform background in VASP (28 atoms): 654 s on 16 vCPUs (AMD EPYC).", "HSE06 bands of the doped cell in VASP (28 atoms): 2,561 s on 32 vCPUs (AMD EPYC).", "HSE06 bands of the undoped cell in VASP (28 atoms): 2,366 s on 32 vCPUs (AMD EPYC).", "HSE06 bands of the undoped cell with carriers in a uniform background in VASP (28 atoms): 2,464 s on 32 vCPUs (AMD EPYC)."]}